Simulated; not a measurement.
{"material": "In₀.₁₈₇₅Al₀.₅₆₂₅Ga₀.₂₅N/GaN on GaN(0001)", "family": "junctions of wurtzite nitrides and oxides", "design": {"substrate": "GaN", "face": "0001", "first": "In0.1875Al0.5625Ga0.25N", "second": "GaN"}, "junction": "In₀.₁₈₇₅Al₀.₅₆₂₅Ga₀.₂₅N/GaN on GaN(0001)", "substrate": "GaN", "face": "0001", "method": "VASP. Each layer is strained to the substrate's lattice and relaxed in r²SCAN+rVV10. Its band edges are HSE06's, plus the shift that spin–orbit coupling gives the valence edge in r²SCAN. A superlattice of the two, relaxed in r²SCAN, lines them up. An alloy's conduction edge is the centre of its lowest unfolded valley.", "check_against_measurements": {"summary": "Against ten measured wurtzite junctions, all with GaN or ZnO as one side, changes in the barrier for holes were worse than predicting none. That comes from ScAlN on GaN, which missed a second-hand value (Jin et al., 2020, as quoted by Lonergan et al., 2026) by 0.79 eV. Our DFT code gives the same barrier within 0.01, and the cause is unchecked. Scandium was left out of these rules after that was seen. The other nine missed by 0.07 on average, where their measured barriers average only 0.11 and none is over 0.25, so they miss the bar too. Of four barriers for electrons, two came out at about half the measured value, and one at over twice it. Larger barriers are unchecked, and the gaps weren't scored.", "properties": {"barrier for electrons": {"bar": "missed, with only four measured junctions against the six needed, which were 0.18 eV off on barriers that average 0.33", "least_change_taken_as_resolved": "0.35 eV"}, "barrier for holes": {"bar": "missed, with an error in a change of 0.25 eV, or 0.09 without one junction with scandium, where predicting no change has 0.17 and the bar is half of that", "least_change_taken_as_resolved": "0.35 eV"}}, "failed": {"barrier for holes, counting one junction with scandium, which was then left out of the family": "an error in a change of 0.25 eV, against a bar of 0.09 and 0.17 for predicting no change"}}, "limits": "The atoms are at rest and the interfaces abrupt. Each layer is taken as coherent and uniform, whether or not it could be grown so. This method's gaps are mostly too small, by up to about 0.3 eV in cubic III–V compounds, 0.5 in cubic II–VI ones and 0.9 in ZnO, so it can close a narrow gap that is really open. On this polar face the layers' polarisation gives them fields. The barriers are the steps at the interfaces, without those. An alloy's small cell can split its top valence bands without any strain, which lifts its valence edge. The small cell also mixes the valleys, so the conduction edge can lie 0.3 eV above the cell's lowest level, and is then uncertain by about 0.1. The line-up is the mean over two cuts of the alloy's cell, of which the first is shown.", "definition": "A barrier is the step in energy that a carrier meets in passing from the first layer into the second, as the mean of the superlattice's two interfaces. For electrons it is the second layer's conduction edge less the first's, and for holes the first layer's valence edge less the second's.", "barriers_eV": {"HSE06": {"electrons": -0.108, "holes": -0.182}, "HSE06 with spin–orbit coupling": {"electrons": -0.108, "holes": -0.185}}, "alignment_as_calculated": "of type I, with both carriers in the second layer, though its smaller barrier is near enough to zero for the method's error to change the type", "fields_along_0001_in_the_superlattices_layers_MV_per_cm": [1.2, -0.4], "first_layer": {"material": "In0.1875Al0.5625Ga0.25N", "cell": "one special quasirandom structure of 32 atoms", "unstrained_a_by_Vegards_law_A": 3.204, "mean_strain_in_plane_percent": -0.69, "strain_along_growth_axis_percent": 0.66, "mean_tensile_stress_in_plane_GPa": -2.8, "mean_bond_lengths_A": {"Al–N": 1.904, "Ga–N": 1.952, "In–N": 2.094}, "band_gap_eV": {"HSE06": 3.515, "HSE06 with spin–orbit coupling": 3.516}, "HSE06_valleys_above_conduction_edge_eV": {"Γ": [0.0], "U": [1.84, 1.91, 1.86], "K": [2.42], "M": [2.81, 2.75, 2.74]}, "r2SCAN_splitting_of_top_two_valence_bands_by_strain_and_the_cells_low_symmetry_eV": 0.09, "structure_before_relaxing": {"cell_A": [[6.364, 0.0, 0.0], [-3.182, 5.511, 0.0], [0.0, 0.0, 10.367]], "symbols": ["Al", "N", "In", "N", "Ga", "N", "Al", "N", "In", "N", "Al", "N", "Ga", "N", "Al", "N", "Al", "N", "Ga", "N", "In", "N", "Al", "N", "Ga", "N", "Al", "N", "Al", "N", "Al", "N"], "positions_A": [[0.0, 1.837, 1.296], [0.0, 1.837, 3.24], [1.591, 0.919, 3.888], [1.591, 0.919, 0.648], [0.0, 1.837, 6.479], [0.0, 1.837, 8.423], [1.591, 0.919, 9.071], [1.591, 0.919, 5.831], [-1.591, 4.593, 1.296], [-1.591, 4.593, 3.24], [0.0, 3.674, 3.888], [0.0, 3.674, 0.648], [-1.591, 4.593, 6.479], [-1.591, 4.593, 8.423], [0.0, 3.674, 9.071], [0.0, 3.674, 5.831], [3.182, 1.837, 1.296], [3.182, 1.837, 3.24], [4.773, 0.919, 3.888], [4.773, 0.919, 0.648], [3.182, 1.837, 6.479], [3.182, 1.837, 8.423], [4.773, 0.919, 9.071], [4.773, 0.919, 5.831], [1.591, 4.593, 1.296], [1.591, 4.593, 3.24], [3.182, 3.674, 3.888], [3.182, 3.674, 0.648], [1.591, 4.593, 6.479], [1.591, 4.593, 8.423], [3.182, 3.674, 9.071], [3.182, 3.674, 5.831]]}, "structure_after_relaxing": {"cell_A": [[6.364, 0.0, 0.0], [-3.182, 5.511, 0.0], [0.0, 0.0, 10.392]], "symbols": ["Al", "N", "In", "N", "Ga", "N", "Al", "N", "In", "N", "Al", "N", "Ga", "N", "Al", "N", "Al", "N", "Ga", "N", "In", "N", "Al", "N", "Ga", "N", "Al", "N", "Al", "N", "Al", "N"], "positions_A": [[-0.004, 1.86, 1.228], [-0.09, 1.962, 3.12], [1.581, 0.958, 3.894], [1.58, 1.05, 0.624], [-0.023, 1.831, 6.551], [-0.024, 1.828, 8.516], [1.573, 0.927, 9.119], [1.502, 0.865, 5.993], [-1.579, 4.565, 1.281], [-1.58, 4.452, 3.389], [0.005, 3.663, 3.919], [0.107, 3.589, 0.524], [-1.603, 4.563, 6.534], [-1.601, 4.58, 8.535], [0.02, 3.668, 9.049], [0.042, 3.677, 5.854], [3.183, 1.857, 1.22], [3.276, 1.949, 3.134], [4.789, 0.934, 3.817], [4.78, 0.94, 0.65], [3.229, 1.844, 6.564], [3.19, 1.828, 8.674], [4.779, 0.897, 9.137], [4.876, 0.823, 5.779], [1.582, 4.577, 1.285], [1.582, 4.548, 3.264], [3.178, 3.68, 3.886], [3.075, 3.606, 0.57], [1.603, 4.594, 6.477], [1.592, 4.602, 8.412], [3.151, 3.679, 9.101], [3.14, 3.783, 5.781]]}}, "second_layer": {"material": "GaN", "cell": "four atoms", "unstrained_a_by_Vegards_law_A": 3.182, "mean_strain_in_plane_percent": 0.0, "strain_along_growth_axis_percent": -0.0, "mean_tensile_stress_in_plane_GPa": 0.0, "mean_bond_lengths_A": {"Ga–N": 1.947}, "band_gap_eV": {"HSE06": 3.224, "HSE06 with spin–orbit coupling": 3.223}, "HSE06_valleys_above_conduction_edge_eV": {"Γ": [-0.0], "U": [2.18, 2.18, 2.18], "K": [3.11], "M": [3.15, 3.15, 3.15]}, "r2SCAN_splitting_of_top_two_valence_bands_eV": 0.004, "structure_before_relaxing": {"cell_A": [[3.182, 0.0, 0.0], [-1.591, 2.756, 0.0], [0.0, 0.0, 5.181]], "symbols": ["Ga", "N", "Ga", "N"], "positions_A": [[0.0, 1.837, 1.295], [0.0, 1.837, 3.238], [1.591, 0.919, 3.886], [1.591, 0.919, 0.648]]}, "structure_after_relaxing": {"cell_A": [[3.182, 0.0, 0.0], [-1.591, 2.756, 0.0], [0.0, 0.0, 5.181]], "symbols": ["Ga", "N", "Ga", "N"], "positions_A": [[0.0, 1.837, 1.291], [0.0, 1.837, 3.243], [1.591, 0.919, 3.881], [1.591, 0.919, 0.652]]}}, "superlattice_before_relaxing": {"cell_A": [[6.364, 0.0, 0.0], [-3.182, 5.511, 0.0], [0.0, 0.0, 31.131]], "symbols": ["Al", "N", "In", "N", "Ga", "N", "Al", "N", "In", "N", "Al", "N", "Ga", "N", "Al", "N", "Al", "N", "Ga", "N", "In", "N", "Al", "N", "Ga", "N", "Al", "N", "Al", "N", "Al", "N", "Al", "N", "In", "N", "In", "N", "Al", "N", "Al", "N", "Ga", "N", "Ga", "N", "Al", "N", "Ga", "N", "Ga", "N", "Ga", "N", "Ga", "N", "Ga", "N", "Ga", "N", "Ga", "N", "Ga", "N", "Ga", "N", "Ga", "N", "Ga", "N", "Ga", "N", "Ga", "N", "Ga", "N", "Ga", "N", "Ga", "N", "Ga", "N", "Ga", "N", "Ga", "N", "Ga", "N", "Ga", "N", "Ga", "N", "Ga", "N", "Ga", "N"], "positions_A": [[-0.004, 1.86, 1.228], [-0.09, 1.962, 3.12], [1.581, 0.958, 3.894], [1.58, 1.05, 0.624], [-0.023, 1.831, 6.551], [-0.024, 1.828, 8.516], [1.573, 0.927, 9.119], [1.502, 0.865, 5.993], [-1.579, 4.565, 1.281], [-1.58, 4.452, 3.389], [0.005, 3.663, 3.919], [0.107, 3.589, 0.524], [-1.603, 4.563, 6.534], [-1.601, 4.58, 8.535], [0.02, 3.668, 9.049], [0.042, 3.677, 5.854], [3.183, 1.857, 1.22], [3.276, 1.949, 3.134], [4.789, 0.934, 3.817], [4.78, 0.94, 0.65], [3.229, 1.844, 6.564], [3.19, 1.828, 8.674], [4.779, 0.897, 9.137], [4.876, 0.823, 5.779], [1.582, 4.577, 1.285], [1.582, 4.548, 3.264], [3.178, 3.68, 3.886], [3.075, 3.606, 0.57], [1.603, 4.594, 6.477], [1.592, 4.602, 8.412], [3.151, 3.679, 9.101], [3.14, 3.783, 5.781], [-0.004, 1.86, 11.62], [-0.09, 1.962, 13.512], [1.581, 0.958, 14.287], [1.58, 1.05, 11.016], [-1.579, 4.565, 11.674], [-1.58, 4.452, 13.782], [0.005, 3.663, 14.311], [0.107, 3.589, 10.917], [3.183, 1.857, 11.612], [3.276, 1.949, 13.527], [4.789, 0.934, 14.21], [4.78, 0.94, 11.042], [1.582, 4.577, 11.677], [1.582, 4.548, 13.657], [3.178, 3.68, 14.279], [3.075, 3.606, 10.962], [0.0, 1.837, 16.879], [-0.0, 1.837, 18.831], [1.591, 0.919, 19.469], [1.591, 0.919, 16.241], [0.0, 1.837, 22.06], [-0.0, 1.837, 24.012], [1.591, 0.919, 24.65], [1.591, 0.919, 21.421], [0.0, 1.837, 27.241], [-0.0, 1.837, 29.193], [1.591, 0.919, 29.831], [1.591, 0.919, 26.602], [-1.591, 4.593, 16.879], [-1.591, 4.593, 18.831], [-0.0, 3.674, 19.469], [0.0, 3.674, 16.241], [-1.591, 4.593, 22.06], [-1.591, 4.593, 24.012], [-0.0, 3.674, 24.65], [0.0, 3.674, 21.421], [-1.591, 4.593, 27.241], [-1.591, 4.593, 29.193], [-0.0, 3.674, 29.831], [0.0, 3.674, 26.602], [3.182, 1.837, 16.879], [3.182, 1.837, 18.831], [4.773, 0.919, 19.469], [4.773, 0.919, 16.241], [3.182, 1.837, 22.06], [3.182, 1.837, 24.012], [4.773, 0.919, 24.65], [4.773, 0.919, 21.421], [3.182, 1.837, 27.241], [3.182, 1.837, 29.193], [4.773, 0.919, 29.831], [4.773, 0.919, 26.602], [1.591, 4.593, 16.879], [1.591, 4.593, 18.831], [3.182, 3.674, 19.469], [3.182, 3.674, 16.241], [1.591, 4.593, 22.06], [1.591, 4.593, 24.012], [3.182, 3.674, 24.65], [3.182, 3.674, 21.421], [1.591, 4.593, 27.241], [1.591, 4.593, 29.193], [3.182, 3.674, 29.831], [3.182, 3.674, 26.602]]}, "superlattice_after_relaxing": {"cell_A": [[6.364, 0.0, 0.0], [-3.182, 5.511, 0.0], [0.0, 0.0, 31.131]], "symbols": ["Al", "N", "In", "N", "Ga", "N", "Al", "N", "In", "N", "Al", "N", "Ga", "N", "Al", "N", "Al", "N", "Ga", "N", "In", "N", "Al", "N", "Ga", "N", "Al", "N", "Al", "N", "Al", "N", "Al", "N", "In", "N", "In", "N", "Al", "N", "Al", "N", "Ga", "N", "Ga", "N", "Al", "N", "Ga", "N", "Ga", "N", "Ga", "N", "Ga", "N", "Ga", "N", "Ga", "N", "Ga", "N", "Ga", "N", "Ga", "N", "Ga", "N", "Ga", "N", "Ga", "N", "Ga", "N", "Ga", "N", "Ga", "N", "Ga", "N", "Ga", "N", "Ga", "N", "Ga", "N", "Ga", "N", "Ga", "N", "Ga", "N", "Ga", "N", "Ga", "N"], "positions_A": [[0.003, 1.861, 1.255], [-0.084, 1.959, 3.142], [1.585, 0.957, 3.916], [1.6, 1.066, 0.664], [-0.021, 1.833, 6.562], [-0.028, 1.831, 8.522], [1.568, 0.928, 9.119], [1.505, 0.867, 6.01], [-1.578, 4.574, 1.296], [-1.575, 4.453, 3.406], [0.011, 3.664, 3.93], [0.108, 3.588, 0.579], [-1.599, 4.564, 6.543], [-1.603, 4.581, 8.54], [0.017, 3.67, 9.057], [0.045, 3.678, 5.863], [3.196, 1.858, 1.268], [3.282, 1.95, 3.169], [4.796, 0.931, 3.837], [4.779, 0.955, 0.681], [3.233, 1.846, 6.575], [3.187, 1.83, 8.68], [4.776, 0.899, 9.14], [4.879, 0.822, 5.794], [1.595, 4.579, 1.289], [1.591, 4.548, 3.273], [3.184, 3.684, 3.906], [3.09, 3.587, 0.593], [1.604, 4.595, 6.489], [1.588, 4.604, 8.418], [3.147, 3.682, 9.102], [3.141, 3.786, 5.796], [-0.012, 1.859, 11.619], [-0.1, 1.953, 13.507], [1.584, 0.97, 14.289], [1.571, 1.053, 11.008], [-1.59, 4.572, 11.672], [-1.598, 4.461, 13.779], [-0.006, 3.662, 14.282], [0.1, 3.593, 10.924], [3.175, 1.858, 11.595], [3.265, 1.949, 13.494], [4.763, 0.948, 14.212], [4.774, 0.941, 11.037], [1.579, 4.582, 11.679], [1.581, 4.554, 13.663], [3.172, 3.659, 14.272], [3.068, 3.61, 10.957], [-0.025, 1.839, 16.905], [-0.015, 1.836, 18.846], [1.588, 0.907, 19.446], [1.585, 0.916, 16.396], [0.003, 1.834, 22.048], [0.004, 1.838, 24.001], [1.594, 0.918, 24.639], [1.591, 0.914, 21.405], [0.002, 1.835, 27.222], [0.002, 1.833, 29.169], [1.598, 0.946, 29.83], [1.595, 0.92, 26.59], [-1.598, 4.554, 16.864], [-1.594, 4.572, 18.821], [-0.001, 3.673, 19.468], [0.004, 3.652, 16.182], [-1.591, 4.591, 22.05], [-1.589, 4.593, 24.002], [0.0, 3.674, 24.642], [0.002, 3.674, 21.417], [-1.587, 4.6, 27.241], [-1.586, 4.606, 29.206], [0.025, 3.672, 29.788], [0.001, 3.678, 26.596], [3.194, 1.84, 16.904], [3.191, 1.837, 18.846], [4.77, 0.907, 19.477], [4.766, 0.92, 16.194], [3.179, 1.834, 22.048], [3.182, 1.838, 24.0], [4.775, 0.921, 24.632], [4.773, 0.912, 21.424], [3.189, 1.836, 27.222], [3.193, 1.834, 29.17], [4.779, 0.923, 29.833], [4.777, 0.925, 26.579], [1.586, 4.584, 16.841], [1.588, 4.588, 18.805], [3.177, 3.673, 19.468], [3.165, 3.651, 16.177], [1.591, 4.589, 22.06], [1.593, 4.591, 24.009], [3.187, 3.674, 24.641], [3.179, 3.674, 21.418], [1.596, 4.603, 27.215], [1.599, 4.612, 29.16], [3.169, 3.671, 29.795], [3.189, 3.678, 26.595]]}, "run_times": ["r²SCAN+rVV10 relaxation of a strained layer in VASP, 2 runs (4 to 32 atoms): 84 to 1,510 s each on 16 vCPUs (AMD EPYC, Intel Xeon).", "r²SCAN and HSE06 levels of a strained layer in VASP, 2 runs (4 to 32 atoms): 319 to 1,869 s each on 16 vCPUs (AMD EPYC, Intel Xeon).", "r²SCAN levels of a strained layer, without and with spin–orbit coupling, in VASP, 2 runs (4 to 32 atoms): 88 to 994 s each on 16 vCPUs (AMD EPYC, Intel Xeon).", "r²SCAN relaxation of the superlattice in VASP, 2 runs (96 atoms): 1,734 to 1,743 s each on 60 vCPUs (AMD EPYC)."]}